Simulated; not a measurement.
{"fragment": "Si3H8", "formula": "Si3H8", "covered_by": "acac*, 3 in the cell, or 1.9 a nm²", "abbreviations": {"acac": "acetylacetonate, C5H7O2"}, "face": "NiSi(111)", "about": "Part of a network of reactions for the thermal atomic layer deposition of NiSi on itself. The slab was cut from the crystal at rev-vdW-DF2's lattice (a = 5.156, b = 3.364, c = 5.600 Å), and is 8.2 Å thick, with its lowest 57% of atoms held and Ni and Si outermost. In rev-vdW-DF2 it had the lowest surface energy, by only 1 to 3%, of 39 endings of 9 low-index faces that aren't polar, each in its smallest cell, at chemical potentials midway between those of the film's equilibria with its two neighbouring solids. In rev-vdW-DF2's tests of this slab with Cl, CO and an adatom, a finer k-mesh than the energies' moved an energy of adsorption by up to 0.01 eV (0.8%), a wider cell (where the site was the same) by 0.009 eV (0.7%), and more held layers by 0.03 eV (2.3%), where the percentages are of those energies' mean size.", "method": "Plane-wave PAW DFT in our DFT code. rev-vdW-DF2 made the structures and vibrations, from starts that learned potentials proposed, and r²SCAN+rVV10, optB88-vdW and RPBE are single points on those structures. optB88-vdW is close kin to rev-vdW-DF2, so their agreement shows little. RPBE has no dispersion, so it binds large fragments too weakly, to the slab and to each other. A star marks what is adsorbed. Energies are electronic, with no zero-point energy unless they say so. PET-MAD ran with D3 dispersion. The slab is Ni56Si64, with its lowest 68 atoms held, in a cell of 1.54 nm² by 27.5 Å, with a dipole correction. Its k-mesh is 2×2 shifted for structures and 3×3 shifted for energies, which are extrapolated from a Gaussian smearing of 0.2 eV. Each energy had a search for lower electronic states. rev-vdW-DF2's also tested for a magnet, and the other methods have spin only where it found one. In a bond or a structure the slab's atoms are marked (s) and the layer's (l), and z is from the slab's highest atom under the layer alone. Atoms count as bonded within 1.22 times the sum of their covalent radii plus 0.1 Å, and hollows of different stacking aren't told apart. Wavenumbers are with the slab held still, so by the reduced mass the stretch of a bond to one of its atoms is too low, by up to about half where that atom is much the lighter. The layer is held still too, so the stretch of a heavy atom's bond to one of its light atoms can be several times too low. The layer's copies are spectators, and whatever the equation names is added to them. Every structure has that same count, which stay whole on the slab but are arranged anew, and its energy is taken against the layer alone, as its own search arranged it, which needn't be the lowest way. What is added can squeeze the spectators into the rest of a small cell, which can cost more than on a wide face at this coverage. Only a metal atom that is added, bare or in a complex, may bond to spectators, and not if one of its ligands is their like. Any other bond to one counts as another species, and so as another step. Whether such a layer would form, or last at a process's temperature, isn't tested here.", "the_layer_alone_in_rev-vdW-DF2": {"copies_by_their_bonds": {"C to 1 Ni; C to 1 Si; O to 1 Si (×2)": 2, "C to 1 Si (×2); O to 1 Ni; O to 1 Si": 1}}, "known_errors": ["Against 9 binding energies of H, O and small molecules on Ru, Rh and Ir, derived from measurements, the mean absolute error was 0.33 eV (29% of the mean size) in rev-vdW-DF2, 0.49 (43%) in r²SCAN+rVV10, 0.33 (29%) in optB88-vdW and 0.29 (25%) in RPBE. In rev-vdW-DF2, all of them were too strong. RPBE's error is mostly that of NH₃ and two alkanes, which it binds too weakly or not at all. In rev-vdW-DF2, 7 differences between them of over 0.2 eV (0.61 on average) were 25% off, and 100% had the right sign. So rev-vdW-DF2 missed our pass mark (0.2 eV and 25%, with differences under 50% off and 85% right in sign). Trends between faces are barely tested. No measured case had a halogen, a precursor or a large ligand, or was on Mo or a compound.", "That check is of clean faces. Among spectators only two values were checked, water's binding among O on Ru and CO's barrier to burning among O on Rh (with 0.44 of a layer, against the measured 0.5), and the mean absolute error was 0.18 eV (20% of the mean size) in rev-vdW-DF2, 0.33 (37%) in r²SCAN+rVV10, 0.18 (21%) in optB88-vdW and 0.27 (30%) in RPBE. These are too few for a pass.", "A lower arrangement may exist. A fragment that is no step's reactant has seldom had such a start.", "Of 161 random states and tops on covered faces, a search twice as long from another seed found one lower by over 0.1 eV for 29 (18%), by 1.12 eV at most, and only a higher one for 25. It found one for 1 of the 2 that had none.", "In 14 random cases with no spin in the narrower cells, VASP's r²SCAN+rVV10 gave the saddles' heights over their two ends within 0.008 eV of this program's on average (1.0% of their mean size), and 0.04 eV at worst."], "search": "The learned potential PET-MAD relaxed 56 starts, and then 32 changes to the lowest. The starts brought the free molecule down onto the layer or into a hole in it, or took its poses from the clean face, so a lower form may lie behind a barrier. Some were set aside, as it broke up (2 starts); one of the slab's atoms left its site (1 start). Another learned potential relaxed the lowest again. DFT relaxed 4 of the proposed structures.", "reaction": "Si3H8(g) → Si3H8*", "its_energy_eV": {"covered": {"rev-vdW-DF2": -0.52, "r²SCAN+rVV10": -0.54, "optB88-vdW": -0.69, "RPBE": 0.5, "range": "1.19 eV, 212% of their mean size (0.17 eV without RPBE)", "signs": "differ, but only by RPBE's"}, "clean": {"rev-vdW-DF2": -0.6, "r²SCAN+rVV10": -0.63, "optB88-vdW": -0.67, "RPBE": 0.28}}, "rise_from_the_clean_face_eV": {"rev-vdW-DF2": 0.08, "r²SCAN+rVV10": 0.09, "optB88-vdW": -0.02, "RPBE": 0.22, "range": "0.24 eV, 234% of their mean size (0.11 eV without RPBE)", "signs": "too near zero to tell"}, "in_rev-vdW-DF2": {"bonded": "it lies clear of the slab", "bonded_on_the_clean_face": "no bond to the slab", "bonds_to_the_slab_Å": "none, and the nearest contact is 2.77 Å", "own_bonds_Å": {"Si1–H2": 1.5, "Si1–H3": 1.49, "Si1–H4": 1.5, "Si1–Si5": 2.35, "Si5–H6": 1.5, "Si5–H7": 1.5, "Si5–Si8": 2.34, "Si8–H9": 1.5, "Si8–H10": 1.49, "Si8–H11": 1.5}, "bader_charge_e": -0.01, "bader_charges_e": {"Si1": 1.97, "Si5": 1.25, "Si8": 1.92}, "work_function_eV": {"the_layer_alone": 3.85, "with_it": 3.98}, "wavenumbers_cm-1": "37 41 59 63 83 96 135 174 204 323 387 423 436 470 564 579 666 671 823 850 883 894 910 920 922 2080 2119 2128 2134 2140 2143 2153 2164", "to_the_nearest_spectators_Å": ["H10–O(l) 2.72", "Si1–O(l) 3.09", "Si1–H(l) 3.12"], "structure_Å": "Si1 0.00 0.00 3.34; H2 0.52 -0.04 1.93; H3 0.52 1.21 4.04; H4 -1.49 0.04 3.31; Si5 0.62 -1.95 4.49; H6 1.75 -2.66 3.81; H7 1.07 -1.61 5.88; Si8 -1.32 -3.25 4.62; H9 -2.32 -2.48 5.42; H10 -1.89 -3.48 3.26; H11 -1.12 -4.58 5.29; O(l) -3.97 -4.25 1.68; O(l) -0.96 2.55 1.88; H(l) 3.00 0.38 2.56"}, "notes": ["Some of the clean face's values are from a cell of another width."], "doubts": ["Some of these results are doubtful; see the notes after them."], "notes_on_the_results": {"doubts": ["In rev-vdW-DF2 1 of 4 starts of Si3H8* didn't stay as they were. The lowest of those became SiH3SiH2SiH2* + H*, 0.23 eV above the given state, which may be short-lived.", "In rev-vdW-DF2 3 of 5 starts of Si3H8* on the clean face didn't stay as they were. The lowest of those became SiH3SiH2SiH2* + H*, 0.87 eV below the given state, which may be short-lived."]}, "run_times": ["a search for a fragment's layers with the learned potential PET-MAD (190 atoms): 1,984 s on 16 vCPUs (AMD EPYC).", "anneals by molecular dynamics, and relaxations with a learned potential, and not DFT (162 atoms): 159 s on one shared H100.", "relaxations with a learned potential, and not DFT, 2 runs (162 to 173 atoms): 2 to 4 s each on one shared H100.", "rev-vdW-DF2 relaxation of a slab in our DFT code, 8 runs (162 to 173 atoms): 160 to 2,251 s each on 16 vCPUs (AMD EPYC, Intel Xeon).", "rev-vdW-DF2 single point on a slab in our DFT code, with a search for lower electronic states, 4 runs (162 to 173 atoms): 68 to 1,534 s each on 16 vCPUs (AMD EPYC, Intel Xeon).", "a search for a fragment's poses with the learned potential PET-MAD (131 atoms): 1,126 s on 16 vCPUs (AMD EPYC).", "a search for a fragment's poses among spectators with the learned potential PET-MAD (173 atoms): 1,388 s on 16 vCPUs (AMD EPYC).", "r²SCAN+rVV10 single point on a slab in our DFT code, with a search for lower electronic states, 4 runs (162 to 173 atoms): 331 to 442 s each on 16 vCPUs (AMD EPYC).", "optB88-vdW single point on a slab in our DFT code, with a search for lower electronic states, 4 runs (162 to 173 atoms): 122 to 400 s each on 16 vCPUs (AMD EPYC, Intel Xeon).", "RPBE single point on a slab in our DFT code, with a search for lower electronic states, 4 runs (162 to 173 atoms): 87 to 287 s each on 16 vCPUs (AMD EPYC, Intel Xeon).", "rev-vdW-DF2 force constants of an adsorbate by finite differences in our DFT code, 2 runs (173 atoms): 1,133 to 1,139 s each on 16 vCPUs (Intel Xeon).", "rev-vdW-DF2 relaxation with a molecule's height held in our DFT code, with the learned potential PET-MAD choosing the steps, 2 runs (173 atoms): 200 to 638 s each on 16 vCPUs (AMD EPYC, Intel Xeon).", "a run of our DFT code that needed more memory, 2 runs (162 to 173 atoms): 259 to 635 s each on 16 vCPUs (AMD EPYC, Intel Xeon).", "rev-vdW-DF2 single point on a slab in our DFT code, with a search for lower electronic states, 2 runs (162 to 173 atoms): 354 to 500 s each on 32 vCPUs (AMD EPYC, Intel Xeon)."]}